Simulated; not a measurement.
{"formula": "GdPdBi", "space_group": "F-43m", "property": "Raman spectrum", "method": {"name": "harmonic modes at Γ, from force constants by displacements in r²SCAN+rVV10", "program": "The DFT code, with our own scripts for the modes and their symmetries", "known_error": "In our tests on 11 magnets with a gap, ten of them with a U, half of 62 measured Raman lines were met within 1.2%, and nine in ten within 3.8%."}, "notes": ["The lines' areas aren't calculated.", "The magnetic order has less symmetry than the atoms, and the modes are averaged over its domains, so any splitting that it causes is left out.", "Scattering by magnons is left out.", "The vibrations are calculated without spin–orbit coupling, which can shift them with such heavy atoms.", "The remaining notes are on the crystal's structure and ground state.", "The ground state's two gaps alone don't show whether spin–orbit coupling has inverted the bands.", "Without spin–orbit coupling, the gap in r²SCAN+rVV10 of a compound of Pb, Bi or Po can be far wider than the real one, as it is in PbTe and Bi₂Te₃.", "With spin–orbit coupling a gap in r²SCAN+rVV10 is usually too narrow, unless the bands are inverted, so it needn't be nearer the real one than the gap without.", "r²SCAN+rVV10 can choose the wrong magnetic order, or give one to a crystal that really has none."], "structure": {"cell": {"a": 6.694}, "sites": [["Gd", "4a", 0, 0, 0], ["Pd", "4c", 0.25, 0.25, 0.25], ["Bi", "4b", 0.5, 0.5, 0.5]], "relaxed_in": "r²SCAN+rVV10", "starting_structure": "a calculated one from the Materials Project"}, "values": {"lines_allowed_by_symmetry": 2, "strongest_line_cm-1": null, "strongest_line_percent_of_area": null, "strongest_line_efficiency_1e-9_per_cm_per_sr": null, "total_efficiency_1e-9_per_cm_per_sr": null, "lines": [{"frequency_cm-1": 121, "symmetry": "T2", "kinetic_energy_and_motion": "Bi 55%, Gd 32%"}, {"frequency_cm-1": 138, "symmetry": "T2", "kinetic_energy_and_motion": "Pd 65%, Gd 35%"}], "optical_modes_by_where_symmetry_allows_them": {"Raman and infrared": "2T2"}}, "ground_state": {"method": "r²SCAN+rVV10", "program": "dft", "energy_above_hull_meV_per_atom": 0, "magnetic_order": "antiferromagnetic"}, "notes_on_the_results": {"notes": ["No program here can calculate the response to a field of this crystal in r²SCAN+rVV10.", "A separate calculation of its harmonic spectrum, by frozen waves, found no imaginary mode at its own wavevectors."]}, "run_times": {"this_property": ["r²SCAN+rVV10 finite-difference Γ-point phonons with their ground state (6 atoms, 256 k-points, spin-polarised): 49 s on 16 vCPUs (AMD EPYC)."]}}